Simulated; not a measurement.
{"formula": "LiPb2PdO6", "space_group": "P2_1/c", "property": "electric field gradients and quadrupole couplings", "method": {"name": "r²SCAN", "program": "dft", "known_error": "In our tests on 74 crystals, 83 quadrupole couplings of various elements lay typically 10% from the measured ones, and within 25% four times in five, though small ones can be far off."}, "notes": ["The gradients are for atoms at rest. Vzz is the tensor's principal value of largest size. A coupling is the size of eQVzz/h, for the isotope's tabulated quadrupole moment Q (Stone, IAEA, INDC(NDS)-0833, 2021). A site's number counts its element's sites in the structure's order.", "Spin–orbit coupling is left out, which can move the gradients at and beside Pb. In our tests it moved some heavy elements' by next to nothing, and Bi's in Bi₂Se₃ by over half.", "We haven't compared a gradient at Pb with measurement, so the known error doesn't cover it."], "caution": "Some of these results are doubtful; see the notes after them.", "values": {"sites": {"Li": {"Vzz_1e21_V_per_m2": 0.13, "asymmetry": 0.26, "Vzz_axis": "at 85° to its shortest bond (to O)", "isotope": "7Li", "quadrupole_coupling_size_MHz": 0.122, "highest_NQR_line_MHz": 0.062}, "Pb": {"Vzz_1e21_V_per_m2": 17.7, "asymmetry": 0.8}, "Pd": {"Vzz_1e21_V_per_m2": null}, "O1": {"Vzz_1e21_V_per_m2": 6.8, "asymmetry": 0.88, "isotope": "17O", "quadrupole_coupling_size_MHz": 4.21, "highest_NQR_line_MHz": 1.14}, "O2": {"Vzz_1e21_V_per_m2": -8.77, "asymmetry": 0.94, "isotope": "17O", "quadrupole_coupling_size_MHz": 5.43, "highest_NQR_line_MHz": 1.45}, "O3": {"Vzz_1e21_V_per_m2": -11.2, "asymmetry": 0.22, "isotope": "17O", "quadrupole_coupling_size_MHz": 6.93, "highest_NQR_line_MHz": 2.06}}}, "structure": {"cell": {"a": 5.353, "b": 5.536, "c": 9.498, "beta": 122.56}, "sites": [["Li", "2a", 0, 0, 0], ["Pb", "4e", 0.2124, 0.0575, 0.7414], ["Pd", "2d", 0.5, 0, 0.5], ["O", "4e", 0.1478, 0.1988, 0.4396], ["O", "4e", 0.2294, 0.7149, 0.4209], ["O", "4e", 0.4021, 0.0664, 0.2688]], "relaxed_in": "r²SCAN", "starting_structure": "a calculated one from the Alexandria database"}, "ground_state": {"method": "r²SCAN", "program": "dft", "energy_above_hull_meV_per_atom": 37, "magnetic_order": "none"}, "notes_on_the_results": {"notes": ["In 10²¹ V/m², Vzz comes out as +1.36 (asymmetry 0.73) at Pd. That isn't given as a value, since it's what is left of large parts that cancel, on which our codes have disagreed.", "At Pb, O1, O2 and O3, a coarser mesh of k-points may change the gradient by up to a quarter, or by 0.04 × 10²¹ V/m² where it is small.", "Where the asymmetry is near 1, Vzz's sign and axis say little."]}, "run_times": {"this_property": ["r²SCAN single point with electric field gradients, 2 runs (20 atoms): 24 s (360 k-points) and 35 s (768 k-points) on 16 vCPUs (Intel Xeon)."]}}